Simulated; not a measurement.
{"formula": "Sc2Si2O7", "space_group": "Fd-3m", "property": "point defect", "of": {"defect": "N on O's site", "site": ["O", "8a", 0.125, 0.125, 0.125]}, "method": {"name": "HSE06 supercell at one k-point, with the atoms held where r²SCAN left them after a search in PBEsol, and corrected for its size", "program": "VASP 6.6.1, with our DFT code for the band gap and the permittivities, and pydefect 0.10.1 for the correction", "known_error": "Only two deep acceptors' levels were checked, which were 0.06 and 0.13 eV deeper than measured."}, "notes": ["Only the nearest neighbours are listed, so longer bonds may be left out.", "The remaining notes are on the crystal's structure and ground state.", "The measured crystal that matches it was made under high pressure, and may be only metastable at normal pressure.", "A real form can lie above another if it is made at high pressure or temperature. DFT can also misrank two forms, as r²SCAN puts rutile above anatase, and hcp Co above bcc.", "The gap in r²SCAN is typically 20 to 30% too narrow, by our tests."], "caution": "Some of these results are doubtful; see the notes after them.", "values": {"host_band_gap_eV": 5.67, "stable_charges": null, "transition_levels": [{"charges": "+2/-1", "above_valence_band_eV": null, "below_conduction_band_eV": null}]}, "structure": {"origin_choice": 2, "cell": {"a": 9.286}, "sites": [["Sc", "16c", 0, 0, 0], ["Si", "16d", 0.5, 0.5, 0.5], ["O", "8a", 0.125, 0.125, 0.125], ["O", "48f", 0.4261, 0.125, 0.125]], "relaxed_in": "r²SCAN", "starting_structure": "a measured one from the Crystallography Open Database"}, "ground_state": {"method": "r²SCAN", "program": "our DFT code", "energy_above_hull_meV_per_atom": 68, "magnetic_order": "none"}, "notes_on_the_results": {"notes": ["Charges from +3 to −1 were calculated, in a supercell of 88 atoms whose images lie 9.3 Å apart. There, at one mean-value k-point, away from Γ, VASP relaxed 16 defect structures with PBEsol, and then, with r²SCAN, the best at each charge that the defect held. A relaxation stops, often at its first step in the second functional, once it is predicted to gain under 4 meV more in the first or 8 meV in the second, and that gain is counted. One that runs out of steps may have up to 50 meV left. The size correction (after Kumagai and Oba) uses a static permittivity of 23. Of two sites it is on the one that is lowest at a charge of −1, by 0.27 eV in PBEsol. Its other charges were started only there, and on another site its levels may differ.", "VASP then ran HSE06 on five of the defect's structures and on the perfect cell, with the atoms held. Those are the states that were stable in r²SCAN or might become so, and the hybrid hasn't tested any other charge. The valence-band top is the perfect cell's highest level, moved by r²SCAN's step from its k-point to the true top, and the gap of 5.7 eV is HSE06's by our DFT code.", "The study in r²SCAN has these doubts. The closed shell at a charge of +1 came out unstable beside a stable open one, from whose structure it wasn't started. So a lower form or spin of it may have been missed, and its energy and levels aren't settled. The hybrid ran only on its structures, so a level beside a charge of +1 isn't settled here either.", "As the Fermi level rises through the gap, the defect's charge seems to go from +2 to −1. (+2/−1) isn't settled, and came out 0.95 eV above the valence-band top and 4.72 eV below the conduction-band bottom. It takes more than one electron at once (negative U), and there the charge +1 lies 0.65 eV higher and 0 lies 0.60 eV higher.", "Counting from the valence-band top, the study from r²SCAN's energies, in the same gap, has (+2/−1) at 0.89 eV. Not all of that study's levels are settled.", "At a charge of −1, it has 4 Sc at 1.97 Å, where O had 4 Sc at 2.01 Å. At a charge of +2, with one unpaired electron and 75% of the atoms' spin on one O and one N, it has 1 O at 1.36 Å and 4 Sc at 2.12 Å, where O had 4 Sc at 2.01 Å, and one O atom has moved 1.4 Å towards the defect's site.", "At a charge of +2, HSE06 leaves a force of 1.3 eV/Å, net of any in the perfect cell, on an atom, so that state might gain up to some tenths of an eV by relaxing.", "HSE06 often makes so wide a gap too narrow, by a few tenths of an eV or, in the widest, by over 2 eV, so levels may lie further from one edge or both than is given, and one just inside the true gap may be missed.", "The remaining notes are on the crystal's structure and ground state.", "The crystal lies 68 meV per atom above another structure of this formula, a measured one (COD 1528085) in space group C2/m."]}, "run_times": {"this_property": ["Our DFT code, r²SCAN single point (22 atoms, 4×4×4 k-mesh): 7 s on 4 vCPUs (AMD EPYC).", "Our DFT code, HSE06 single point with band energies (22 atoms, 3×3×3 k-mesh, bands at 3 k-points): 28 s on 16 vCPUs (AMD EPYC).", "Our DFT code, r²SCAN single point with band energies (22 atoms, 5×5×5 k-mesh, bands at 4 k-points): 4 s on 4 vCPUs (Intel Xeon 6975P-C).", "Our DFT code, r²SCAN DFPT Γ-point phonons, permittivity and Born charges with their ground state (22 atoms, 4×4×4 k-mesh, further k-points of its own for the field's response): 33 s on 16 vCPUs (AMD EPYC).", "pydefect, finite-size charge corrections, 28 runs: 2 to 7 s each on 4 vCPUs (AMD EPYC), summing to 1.8 min.", "Its runs, timed or not, include those on the perfect crystal, and the semilocal search for the defect's structures."]}}